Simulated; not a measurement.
{"formula": "Pb2CdTeO6", "space_group": "C2/c", "property": "lattice thermal conductivity", "of": {"temperature_K": 600}, "method": {"name": "the phonons' Boltzmann equation with three-phonon, four-phonon and isotope scattering, and wave-like tunnelling between branches, on forces from r²SCAN", "program": "The DFT code, phono3py 4.13 and FourPhonon 1.3, with our own scripts for the force constants", "known_error": "In our tests near 300 K, some in PBEsol, crystals that were too anharmonic for this method or had imaginary modes came out at 0.3 to 4 times the measured value."}, "notes": ["The crystal is taken as perfectly ordered, and any mixing of its elements on one kind of site, as in a solid solution, would usually lower the conductivity, and greatly if their masses differ widely.", "Wavevectors q are in the reciprocal axes of the conventional cell.", "The vibrations are calculated without spin–orbit coupling, which can shift them with such heavy atoms.", "The remaining notes are on the crystal's structure and ground state.", "The gap of an oxide of Zn, Cd, In or tetravalent Sn in r²SCAN is often half the real one."], "caution": "Some of these results are doubtful; see the notes after them.", "values": {"conductivity_W_per_m_K": null}, "structure": {"cell": {"a": 10.112, "b": 5.728, "c": 10.21, "beta": 107.28}, "sites": [["Pb", "8f", 0.1294, 0.2304, 0.6219], ["Cd", "4e", 0, 0.2552, 0.25], ["Te", "4c", 0.25, 0.25, 0], ["O", "8f", 0.0992, 0.1992, 0.0785], ["O", "8f", 0.1553, 0.05, 0.8493], ["O", "8f", 0.1642, 0.4733, 0.3998]], "relaxed_in": "r²SCAN", "starting_structure": "a calculated one from the Open Quantum Materials Database"}, "ground_state": {"method": "r²SCAN", "program": "dft", "energy_above_hull_meV_per_atom": 5, "magnetic_order": "none"}, "notes_on_the_results": {"notes": ["The conductivity isn't settled, since at 600 K the calculated widths of its phonons are on average 12.9% of their frequencies, and we trust this perturbation theory only up to 8%. The fitted force constants give no imaginary phonon.", "The solution itself came to 0.92 W/(m K), as a mean over directions. That and the figures below may be far off, and count as no values. In our tests, crystals that were too anharmonic mostly came out at 0.4 to 0.9 times their measured conductivities, but CuI at 4 times. The force constants were fitted to the forces in 70 randomly displaced supercells, with Born charges found by perturbation theory with r²SCAN.", "By direction, the solution came to 0.88 W/(m K) along a, 0.94 along b and 0.97 along c, and its principal values are 0.86, 0.94 and 0.98. The lowest lies 9° from the normal to b and c.", "The heat capacity is 2.78 MJ/(m³ K). In displacements as large as classical thermal motion's, the cubic forces are 21% of the harmonic ones. The strongest bonds set that figure, which says little of a loosely held atom. Over all the modes, most of which carry little heat, the phonons' widths are on average 12.9% of their frequencies. Four-phonon collisions make 22% of the scattering of those that carry the heat.", "Half of the heat is carried by phonons below 35 cm⁻¹, and nine tenths below 408, in a spectrum that reaches 694 and whose widest gap runs from 458 to 522. Half is carried by free paths of over 4.2 nm, in modes that hold 0.59% of the heat capacity. Half is carried by phonons that are faster than 1.8 km/s, and half by those that live longer than 2.3 ps. These medians follow whichever modes still carry the heat, so more scattering can raise them.", "By frequency, in steps of 100 cm⁻¹ from zero, the shares of the heat are 74, 11, 2, 3, 2 and 6%, with 2% above 600. By branch, counted from the lowest at each wavevector, the first 6 carry 21, 22, 20, 2, 1 and 1%, and the other 54 together 33%.", "These are the 8 modes with the largest shares of the heat on this mesh of 350 wavevectors, each with its number of equivalent wavevectors, its frequency, speed and lifetime, and their joint share: branch 3 at q = (1/5, 0, 0), ×2, 28 cm⁻¹, 3.9 km/s, 9.5 ps, 5.1%; branch 3 at q = (0, 0, 1/5), ×2, 31 cm⁻¹, 4.3 km/s, 5.5 ps, 3.7%; branch 3 at q = (0, 1/7, 0), ×2, 33 cm⁻¹, 3.5 km/s, 4.8 ps, 2.9%; branch 3 at q = (1/5, 0, −1/5), ×2, 33 cm⁻¹, 3.8 km/s, 5.2 ps, 2.8%; branch 1 at q = (1/5, 0, −1/5), ×2, 17 cm⁻¹, 2.0 km/s, 15 ps, 2.4%; branch 2 at q = (0, 0, 1/5), ×2, 16 cm⁻¹, 2.2 km/s, 13 ps, 2.2%; branch 1 at q = (0, 1/7, 0), ×2, 18 cm⁻¹, 2.0 km/s, 11 ps, 2.2%; branch 2 at q = (0, 1/7, 1/5), ×4, 24 cm⁻¹, 2.0 km/s, 7.2 ps, 2.1%. The modes nearest Γ also stand for the longer waves that the mesh misses, so their shares, and those of the lowest frequencies, depend on the mesh. The four-phonon rates are sampled at random, so the lifetime and share of a mode that is scattered mostly that way can be far off.", "It would be 13% higher without four-phonon scattering, the same with one isotope of each element, and the same by relaxation times, which treat every collision as resisting the flow. Tunnelling between modes gives 59% of it, or 0.55 W/(m K), which is left out of the shares of the heat above. Our own correction for the longest sound waves, which phono3py's mesh samples poorly, gives 7% of the conductivity. In grains of 100 nm, whose walls scatter every phonon, it is 0.89 W/(m K), or 97% as much. That includes 0.55 W/(m K) of tunnelling, which was calculated again with the walls' scattering added to the modes' widths. Of the heat in those grains, tunnelling aside, half is carried below 40 cm⁻¹ and nine tenths below 423, and the lowest three branches carry 59%. With tunnelling, the conductivity within such a grain is 0.85 W/(m K) along a, 0.90 along b and 0.93 along c. Tunnelling isn't calculated again for the mean values without four-phonon scattering and with one isotope of each element, but is held at 0.55 W/(m K).", "By the fitted force constants, the lowest optical mode at Γ is 51 cm⁻¹, moving the atoms mostly along a, with 80% of its kinetic energy on Pb and 10% on Te; and the lowest mode of the waves that double the cell, at q = (0, 0, 1/2), is 31 cm⁻¹, moving the atoms mostly along a, with 62% of its kinetic energy on Pb, 14% on Cd, 14% on Te and 11% on O. Under 40 cm⁻¹ the fit can be off by tens of cm⁻¹, and can hide a weak instability. A mode can be low because its atoms are heavy, so these shares needn't show which atom is held most loosely.", "At 600 K its phonons are strongly damped. Heat then also shifts their frequencies, which is left out, and can change the value by a third or more.", "A separate calculation of its harmonic spectrum, by frozen waves, found no imaginary mode at its own wavevectors."]}, "run_times": {"this_property": ["Drawing of randomly displaced supercells: 2 s on 4 vCPUs (AMD EPYC).", "r²SCAN single point, 72 runs: from 9 s (80 atoms, 3 k-points) to 26 s (100 atoms, 6 k-points) on 16 vCPUs (AMD EPYC), summing to 19 min.", "r²SCAN single point, 2 runs (60 atoms, 3 k-points): 12 to 29 s each on 4 vCPUs (AMD EPYC).", "r²SCAN DFPT permittivity and Born charges with their ground state (20 atoms, 64 k-points, further k-points of its own for the field's response): 16 s on 16 vCPUs (AMD EPYC).", "phono3py and FourPhonon, phonon Boltzmann transport with three-phonon scattering and randomly sampled four-phonon processes, after a fit of force constants to given forces (20 atoms, 350 three-phonon q-points): 5.6 min on 16 vCPUs (AMD EPYC).", "Together these used 6.8 vCPU-hours."]}}